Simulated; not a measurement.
{"formula": "CaSb2O4", "space_group": "C2/m", "property": "relaxed structure and formation energy", "method": {"name": "r²SCAN+rVV10", "program": "dft", "known_error": "On layered crystals in our tests, it missed measured formation enthalpies by 0.08 eV per atom and volumes by 1.9% on average. Its competing phases and elements may have used any of our builds. Put on one zero, their energies agreed within 0.13 meV per atom in nine of ten, but about one magnetic run in fifty ended in another state."}, "notes": ["A learned potential took the relaxation's first steps, and DFT finished it. No distortion of lower symmetry was looked for, except any that an order of spins or orbitals brings, so the crystal may be unstable against one.", "The values with spin–orbit coupling rest on a further run, with no atom moved. All the others leave it out.", "The hull is built from a list of measured and predicted phases of these elements, in the same method. Most of those were relaxed by a learned potential and then loosely by DFT, which in a few left the potential's cell as it was.", "A label such as Sb1 counts that element's sites, in the structure's order.", "The formation energy is relative to fcc Ca, rhombohedral Sb and O₂ molecules.", "The gap in r²SCAN+rVV10 is typically 20 to 30% too narrow, by our tests."], "caution": "Some of these results are doubtful; see the notes after them.", "values": {"formation_energy_eV_per_atom": -2.062, "energy_above_hull_meV_per_atom": 16, "cohesive_energy_eV_per_atom": 4.81, "band_gap_eV": 3.04, "gap_is_direct": false, "least_direct_gap_eV": 3.32, "density_g_per_cm3": 5.04, "volume_Å3_per_atom": 16.37, "magnetic_order": "none", "formation_energy_with_spin_orbit_eV_per_atom": -2.053, "band_gap_with_spin_orbit_eV": 3.02, "least_direct_gap_with_spin_orbit_eV": 3.31, "dimensions_of_bonding": 2, "is_polar": false, "nearest_neighbours_Å": {"Sb–O": 1.91, "Ca–O": 2.3}, "neighbours": {"Ca": "7 O at 2.30 to 2.65 Å", "Sb1 and Sb2": "4 O at 1.91 to 2.16 Å [SbO₄, all to one side, with angles of 72 to 143°]", "O1": "3 Sb (1 at 2.05 and 2 at 2.16 Å) and 1 Ca at 2.65 Å", "O2 and O3": "1 Sb at 1.91 to 1.92 Å and 3 Ca at 2.30 to 2.51 Å", "O4": "3 Sb (1 at 2.05 and 2 at 2.15 Å)"}, "shortest_distances_of_other_pairs_Å": {"Sb–Sb": 3.4, "Ca–Sb": 3.43, "Ca–Ca": 3.56}, "lowest_mixture_of_other_formulas": [{"formula": "Ca2Sb2O7", "space_group": "Imma", "share_of_atoms": 0.786, "formation_energy_eV_per_atom": -2.426, "structure_is_from": "the Materials Project"}, {"formula": "Sb2O3", "space_group": "Pccn", "share_of_atoms": 0.119, "formation_energy_eV_per_atom": -1.449, "structure_is_from": "the Materials Project"}, {"formula": "Sb", "share_of_atoms": 0.095}], "energy_above_that_mixture_meV_per_atom": 16}, "structure": {"cell": {"a": 18.975, "b": 4.083, "c": 5.958, "beta": 96.84}, "sites": [["Ca", "4i", 0.2413, 0, 0.2537], ["Sb", "4i", 0.0986, 0, 0.8411], ["Sb", "4i", 0.4127, 0, 0.708], ["O", "4i", 0.1007, 0, 0.1866], ["O", "4i", 0.2, 0, 0.8623], ["O", "4i", 0.3137, 0, 0.5929], ["O", "4i", 0.4046, 0, 0.0474]], "relaxed_in": "r²SCAN+rVV10", "before_relaxation": {"source": "a guess, made by putting other elements into another crystal's structure, and relaxing or resizing it with learned potentials", "space_group": "C2/m", "cell": {"a": 19.463, "b": 4.078, "c": 6.087, "beta": 95.6}, "sites": [["Ca", "4i", 0.2434, 0, 0.2542], ["Sb", "4i", 0.1017, 0, 0.8626], ["Sb", "4i", 0.4076, 0, 0.6946], ["O", "4i", 0.105, 0, 0.2011], ["O", "4i", 0.2005, 0, 0.8712], ["O", "4i", 0.311, 0, 0.5884], ["O", "4i", 0.3999, 0, 0.0275]]}}, "notes_on_the_results": {"notes": ["Through its 7 O, Ca shares edges with 6 Ca and 3 Sb, and corners with 3 Sb. Through its 4 O, Sb1 shares edges with 1 Ca and 2 Sb, and corners with 2 Ca and 2 Sb (Sb–O–Sb 143°). Through its 4 O, Sb2 shares edges with 2 Ca and 2 Sb, and corners with 1 Ca and 2 Sb (Sb–O–Sb 142°).", "The strongest bonds, judged by their lengths, form layers, and the shortest contact between those is Sb–O at 3.60 Å.", "The Sb₂O₃ in the mixture lies 4 meV per atom below its usual form, which is in space group Fd-3m (COD 9007609).", "Learned potentials relaxed some other structures of this formula and put them higher, and DFT didn't calculate them, so one may still be lower.", "No moments survive from a start with parallel spins.", "The band gap is indirect, from the zone-boundary point k = (1, 0, 0) to a point near k = (0.05, 0.41, −0.49). The least direct gap lies at a point near k = (0.03, 0.38, −0.49). Here k is in the reciprocal axes of the conventional cell."]}, "run_times": {"relaxation_and_ground_state": ["The learned potential PET-MAD, first guess at the structure, which DFT may not use (14 atoms): 10 s on 4 vCPUs (AMD EPYC).", "r²SCAN+rVV10 single point, 2 runs (14 atoms): 9 s (25 k-points) and 15 s (48 k-points, spin-polarised) on 4 vCPUs (AMD EPYC).", "r²SCAN+rVV10 relaxation, 2 runs (14 atoms): 9 s (48 k-points, 8 steps) and 11 s (200 k-points, 2 steps) on 16 vCPUs (AMD EPYC).", "r²SCAN+rVV10 single point with band energies, 3 runs (14 atoms, 48 k-points): from 8 s (bands at 94 k-points) to 8 s (bands at 45 k-points) on 16 vCPUs (AMD EPYC), summing to 24 s.", "r²SCAN+rVV10+SOC single point with band energies (14 atoms, 25 k-points, bands at 12 k-points): 10 s on 16 vCPUs (AMD EPYC).", "Together these used 17 vCPU-minutes."]}}